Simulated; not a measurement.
{"formula": "Rh3CuZn4", "space_group": "I4/mmm", "property": "Bader charges", "method": {"name": "r²SCAN, with Bader's analysis of the density", "program": "our DFT code", "known_error": "In our tests on over 100 crystals, our DFT code's and VASP's mean charges of an element differed by 0.01 e in the median, and by about 0.3 e at most, in perchlorates, where our DFT code's match a calculation with all the electrons."}, "notes": ["Sites are numbered by element in the order of the structure's list, and are given only where an element's atoms differ by 0.05 e or more.", "A Bader charge is not an oxidation state: in a salt it's usually smaller, and in an alloy it also counts how the atoms share the space.", "Our own script averages the atoms' charges, and gives any maximum of the density on a bond between two like atoms of a non-metal or metalloid to those atoms.", "Electrons between the atoms, as in an electride, count as an atom's unless the density has a maximum there."], "structure": {"cell": {"a": 4.206, "c": 11.84}, "sites": [["Rh", "2a", 0, 0, 0], ["Rh", "4e", 0, 0, 0.2516], ["Cu", "2b", 0, 0, 0.5], ["Zn", "8g", 0, 0.5, 0.1254]], "relaxed_in": "r²SCAN", "starting_structure": "a calculated one from the Alexandria database"}, "values": {"mean_charges_e": {"Rh": -0.55, "Cu": 0.02, "Zn": 0.4}, "charges_of_unlike_sites_e": {"Rh1": -0.58, "Rh2": -0.53}, "mean_basin_volumes_Å3": {"Rh": 16.4, "Cu": 12.2, "Zn": 10.8}}, "ground_state": {"method": "r²SCAN", "program": "our DFT code", "energy_above_hull_meV_per_atom": 0, "magnetic_order": "none"}, "run_times": {"this_property": ["Our DFT code, r²SCAN single point with Bader charges (8 atoms, 864 k-points): 28 s on 4 vCPUs (AMD EPYC)."]}}